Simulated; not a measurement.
{"formula": "RbTlS", "space_group": "P3m1", "property": "effective masses", "method": {"name": "r²SCAN+rVV10 without spin–orbit coupling or phonons, as the bare bands' conductivity masses, averaged over each edge's carriers at 300 K", "program": "The DFT code and BoltzTraP2 26.3.1", "known_error": "In our tests against HSE06 with spin–orbit coupling, r²SCAN's mean masses were 8% off for the electrons of 12 semiconductors and 13% off for the holes of nine, which were mostly too light."}, "notes": ["A carrier's mass is the harmonic mean over directions.", "The distance to the next band is the least at one k-point, among the states within 0.1 eV of the edge.", "Spin–orbit coupling on its heavy atoms can change the masses markedly.", "Coordinates of k are in the reciprocal axes of the conventional cell.", "The remaining notes are on the crystal's structure and ground state.", "The gap in r²SCAN+rVV10 is typically 20 to 30% too narrow, by our tests."], "caution": "The crystal's structure or ground state is in some doubt; see the notes after the results.", "values": {"electron_mass_mₑ": 0.31, "electron_masses_by_direction_mₑ": {"in the ab plane": 0.31, "along c": 0.33}, "electron_density_of_states_mass_mₑ": 0.3, "effective_density_of_conduction_states_at_300_K_per_cm3": 4.2e+18, "conduction_bottom_at": "A", "distance_to_the_next_conduction_band_eV": 2.88, "hole_mass_mₑ": 1.3, "hole_masses_by_direction_mₑ": {"in the ab plane": 2.2, "along c": 0.67}, "hole_density_of_states_mass_mₑ": 3.7, "effective_density_of_valence_states_at_300_K_per_cm3": 1.8e+20, "valence_top_at": "near k = (0.1, 0, 0.49)", "distance_to_the_next_valence_band_eV": 0.59}, "structure": {"cell": {"a": 4.273, "c": 6.312}, "sites": [["Rb", "1a", 0, 0, 0], ["Tl", "1b", "1/3", "2/3", 0.4557], ["S", "1c", "2/3", "1/3", 0.6819]], "relaxed_in": "r²SCAN+rVV10", "starting_structure": "a calculated one, made by putting other elements into a structure from the Materials Project or the Crystallography Open Database and relaxing it with the learned potential PET-OMat"}, "ground_state": {"method": "r²SCAN+rVV10", "program": "dft", "energy_above_hull_meV_per_atom": 45, "magnetic_order": "none"}, "notes_on_the_results": {"notes": ["The remaining notes are on the crystal's structure and ground state.", "The crystal lies 45 meV per atom above another structure of this formula, one from OQMD in space group Pnma."]}, "run_times": {"this_property": ["r²SCAN+rVV10 single point with band energies, 6 runs (3 atoms, 108 k-points): from 4 s (bands at 1 k-point) to 12 s (bands at 320 k-points) on 4 vCPUs (AMD EPYC), summing to 50 s.", "BoltzTraP2, band interpolation and Boltzmann transport (3 atoms, 2 bands, 518 irreducible k-points): 11 s on 4 vCPUs (AMD EPYC).", "Together these used 4.1 vCPU-minutes."]}}